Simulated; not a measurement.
{"formula": "CoAs3", "space_group": "Im-3", "property": "the optical frequencies, with the atoms that move in each", "method": {"name": "lattice dynamics at Γ, starting from the crystal as relaxed in r²SCAN+D4", "program": "our DFT code", "run_in": "r²SCAN+D4", "as_run": ["Our DFT code calculated the vibrations at Γ from displacements in r²SCAN+D4, for the relaxed crystal."], "in_general": "The harmonic frequencies at the zone centre of the primitive cell are calculated in the ground state's own method and magnetic order, for a metal or an insulator. They leave out the longitudinal shift, anharmonicity and the rest of the zone, so they can't show that a crystal is stable. Against 15 or more crystals' measurements, r²SCAN's and HSE06's highest frequency was typically 2 or 3% off, more if soft. Our DFT code gives the force constants, or VASP the forces on displaced atoms, from which our own scripts take them. The scripts impose the crystal's symmetry and the acoustic sum rule, and find the modes."}, "notes": ["Our DFT code calculated the vibrations at Γ from displacements in r²SCAN+D4, for the relaxed crystal."], "structure": {"cell": {"a": 8.17}, "sites": [["Co", "8c", 0.25, 0.25, 0.25], ["As", "24g", 0, 0.1507, 0.3416]], "relaxed_in": "r²SCAN+D4", "starting_structure": "a measured one from the Crystallography Open Database"}, "values": {"lowest_optical_vibration_at_Γ_in_cm⁻¹": 125, "highest_vibration_at_Γ_without_the_longitudinal_shift_in_cm⁻¹": 325}, "notes_on_the_results": {"notes": ["Optical vibrations at Γ in cm⁻¹, each with the element that has the largest share of its kinetic energy: 125 (×3, 98% As), 132 (×3, 100% As), 168 (65% As), 170 (×3, 86% As), 175 (×3, 100% As), 190 (×2, 63% As), 199 (×2, 100% As), 211 (×3, 90% As), 221 (×3, 100% As), 222 (100% As), 248 (×3, 63% As), 256 (×3, 100% As), 263 (100% As), 274 (×2, 100% As), 295 (×3, 79% Co), 305 (65% Co), 311 (×3, 62% Co), 318 (×2, 63% Co), 325 (×3, 75% Co). In a polar crystal these are the transverse frequencies.", "Each element's frequency in cm⁻¹, if one of its atoms moved in every primitive cell, all in step, with the other atoms held, as a root mean square over sites and directions: Co 280 and As 211. The root mean square of all the frequencies at Γ, with the three acoustic ones as zero, is 231 cm⁻¹."]}, "run_times": {"this_calculation": ["Our DFT code, r²SCAN+D4 finite-difference Γ-point phonons with their ground state (16 atoms, 6×6×6 k-mesh): 2.9 min on 16 vCPUs (Intel Xeon)."]}}